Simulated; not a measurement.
{"formula": "AgCuZnSiTe4", "space_group": "I-4", "property": "point defect", "of": {"defect": "Te vacancy"}, "method": {"name": "DD-RSH-CAM supercell at one k-point, with the atoms held where r²SCAN+rVV10 left them after a search in PBEsol, and corrected for its size", "program": "VASP 6.6.1, with our DFT code for the band gap and the permittivities, and pydefect 0.10.1 for the correction", "known_error": "Seven anion vacancies' levels were 0.2 eV from measured ones on average."}, "notes": ["Those differ slightly, which adds to the error of any difference between the runs, and can by itself fail a check.", "VASP then ran DD-RSH-CAM on four of the defect's structures and on the perfect cell, with the atoms held. Those are the states that were stable in r²SCAN or might become so, and the hybrid hasn't tested any other charge. The valence-band top is the perfect cell's highest level, moved by r²SCAN's step from its k-point to the true top, and the gap of 1.2 eV is DD-RSH-CAM's by our DFT code. These values leave out spin–orbit coupling, which narrows the ground state's gap by 0.17 eV. DD-RSH-CAM's share of exact exchange falls from 100% at short range to 9% at long range, which is the inverse of the crystal's electronic permittivity, and is half way between at 0.4 Å. In our tests DD-RSH-CAM gives Cu₂O its measured gap, but makes those of CuCl, CuBr and CuI 0.5 to 0.8 eV too wide.", "The remaining notes are on the crystal's structure and ground state.", "The ground state's two gaps alone don't show whether spin–orbit coupling has inverted the bands.", "r²SCAN+rVV10 puts Cu's and Ag's filled d levels too high, so such a compound's gap is typically 0.6 to 1.1 eV too narrow, and can close.", "With spin–orbit coupling a gap in r²SCAN+rVV10 is usually too narrow, unless the bands are inverted, so it needn't be nearer the real one than the gap without."], "caution": "Some of these results are doubtful; see the notes after them.", "structure": {"cell": {"a": 6.038, "c": 12.176}, "sites": [["Ag", "2a", 0, 0, 0], ["Cu", "2b", 0, 0, 0.5], ["Zn", "2c", 0, 0.5, 0.25], ["Si", "2d", 0, 0.5, 0.75], ["Te", "8g", 0.228, 0.2461, 0.6266]], "relaxed_in": "r²SCAN+rVV10", "starting_structure": "a calculated one from the Open Quantum Materials Database"}, "values": {"host_band_gap_eV": 1.17, "stable_charges": [0, -1, -2], "transition_levels": [{"charges": "0/-1", "above_valence_band_eV": 1.06, "below_conduction_band_eV": 0.1}, {"charges": "-1/-2", "above_valence_band_eV": 1.07, "below_conduction_band_eV": 0.09}]}, "ground_state": {"method": "r²SCAN+rVV10", "program": "our DFT code", "energy_above_hull_meV_per_atom": 28, "magnetic_order": "none"}, "notes_on_the_results": {"notes": ["Charges from +2 to −2 were calculated, in a supercell of 48 atoms whose images lie 11.3 Å apart. There, at one mean-value k-point, away from Γ, VASP relaxed 15 defect structures with PBEsol, and then, with r²SCAN+rVV10, the best at each charge that the defect held. A relaxation stops, often at its first step in the second functional, once it is predicted to gain under 4 meV more in the first or 8 meV in the second, and that gain is counted. One that runs out of steps may have up to 50 meV left. The size correction (after Kumagai and Oba) uses a static permittivity of 11.1 to 11.9 by axis, from our DFT code's perturbation theory with r²SCAN. That functional gives this crystal a direct gap of only 0.48 eV, so the permittivity is a rough one, from a coarse k-mesh that avoids the points of high symmetry.", "As the Fermi level rises through the gap, the defect's charge goes from 0 to −1, then −2. (0/−1) lies 1.06 eV above the valence-band top and 0.10 eV below the conduction-band bottom. (−1/−2) lies 1.07 eV above the valence-band top and 0.09 eV below the conduction-band bottom. No positive state was found to be stable in the gap (though the crossing (+2/0) lies only 0.13 eV inside the valence band).", "Counting from the valence-band top, the study from r²SCAN+rVV10's energies, in HSE06's gap of 1.0 eV, has (0/−2) at 0.72 eV. That puts (0/−2) 0.26 eV below HSE06's conduction-band bottom.", "At a charge of 0, one Ag atom nearby moves 2.3 Å, and then has 1 Si at 2.48 Å, 1 Zn at 2.79 Å and 1 Te at 2.90 Å. At a charge of −1, with one unpaired electron and 66% of the atoms' spin on one Zn, one Ag, two Te and one Si, one Ag atom nearby moves 1.9 Å towards the site, and then has 1 Si at 2.49 Å, 1 Zn at 2.57 Å and 1 Te at 2.99 Å. At a charge of −2, one Zn atom nearby moves 3.1 Å, into the empty site, and then has 1 Si at 2.34 Å, 1 Cu at 2.36 Å and 1 Ag at 2.50 Å.", "That near the conduction-band bottom, and at so high a charge, (−1/−2) may not lie in the gap at all, given the error of the correction for the cell's size.", "At a charge of −2 it has in effect become Zn on Te's site beside a vacancy of Zn. No barrier to that change was calculated, so a plain vacancy may persist, with other levels. Only the nearest neighbours are listed, so longer bonds may be left out.", "The charge −1 is stable by only 0.01 eV, which is within this method's error, so it may not be stable at all."]}, "run_times": {"this_property": ["Our DFT code, r²SCAN DFPT permittivity and Born charges with their ground state (8 atoms, 200 k-points, further k-points of its own for the field's response): 10 min on 16 vCPUs (Intel Xeon).", "Our DFT code, RPA@r²SCAN dielectric matrix at one q-point with its ground state (8 atoms, 4 k-points, 926 empty bands, 150 eV screening cutoff): 18 s on 16 vCPUs (AMD EPYC).", "Our DFT code, DD-RSH-CAM single point (8 atoms, 75 k-points): 75 s on 16 vCPUs (AMD EPYC).", "Our DFT code, DD-RSH-CAM's screened stand-in single point with band energies (8 atoms, 75 k-points, bands at 2 k-points): 1.7 min on 16 vCPUs (AMD EPYC).", "Our DFT code, r²SCAN single point, 2 runs (8 atoms): 7 s (4×4×4 k-mesh) and 31 s (200 k-points) on 4 vCPUs (Intel Xeon).", "Our DFT code, r²SCAN single point with band energies, 3 runs (8 atoms): from 6 s (5×5×5 k-mesh, bands at 3 k-points) to 46 s (5×5×5 k-mesh, bands at 97 k-points) on 4 vCPUs, summing to 63 s.", "Our DFT code, HSE06 single point with band energies (8 atoms, 75 k-points, bands at 2 k-points): 2.1 min on 16 vCPUs (AMD EPYC).", "Our DFT code, HSE06 single point (8 atoms, 75 k-points): 58 s on 16 vCPUs (AMD EPYC).", "Our DFT code, r²SCAN DFPT permittivity and Born charges with their ground state (8 atoms, 4×4×4 k-mesh): 3.7 min on 16 vCPUs (AMD EPYC).", "Our DFT code, r²SCAN DFPT Γ-point phonons with their ground state (8 atoms, 4×4×4 k-mesh): 13 min on 16 vCPUs (AMD EPYC).", "pydefect, finite-size charge corrections, 18 runs: 2 to 3 s each on 4 vCPUs, summing to 39 s.", "Its runs, timed or not, include those on the perfect crystal, and the semilocal search for the defect's structures."]}}